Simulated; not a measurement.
{"conductor": "Ta (bcc)", "boundary": "Σ3 (774)/(558)[1-10] asymmetric tilt boundary", "disorientation_deg": 60.0, "series": ["The resistance of grain boundaries in Ta (bcc): the misorientation of the (111) twin, on other planes through [1-10]", "The resistance of the Σ3 (774)/(558)[1-10] asymmetric tilt boundary in cubic conductors"], "method": "Landauer transmission at zero bias between two semi-infinite perfect crystals, from plane-wave PAW DFT in our DFT code, in r²SCAN, PBEsol, LAK (the meta-GGA of Lebeda, Aschebrock and Kümmel) and PBEsol+SOC (with spin–orbit coupling), all on one structure. The junction's potential comes from a slab of 353 atoms, with about 15 Å or more of each crystal, k-points that span 38 Å or more, a Gaussian smearing of 0.1 eV and no search for lower electronic states. Each crystal's potential comes from a bulk run of its own. The plane waves fade out smoothly around 330 eV in r²SCAN, 300 eV in PBEsol, 570 eV in LAK and 300 eV in PBEsol+SOC. The conductance per area, G, is averaged over the electrons' energies at 300 K, with the atoms at rest, and is summed over 115 inequivalent k-points in r²SCAN, which the program refined. With G₁ and G₂ the perfect crystals' ballistic conductances, the specific resistance is 1/G − (1/G₁ + 1/G₂)/2, a formula that takes the arriving electrons' directions to be randomised. 1 fΩ m² is 10⁻¹⁵ Ω m². In r²SCAN, PBEsol, LAK and PBEsol+SOC we left out the program's second self-consistent run, at 300 K and on refined k-points.", "structure_found_by": "The clean boundary is flat, ordered and at 0 K. 4,458 trials on interatomic potentials, ranked by the learned potential PET-MAD, proposed its forms. r²SCAN relaxed the best in a periodic bicrystal, whose boundaries are about 13 Å apart, and this is the lowest that ended soundly, or the simplest that ties with it. It was then set between two perfect crystals at r²SCAN's lattice, which were held at the offset of that bicrystal's grains, and r²SCAN relaxed the 25 Å between them again, in a slab with about 7 Å or more of each.", "tests": "On 15 ordered grain boundaries in 11 conductors, 25 Å of each crystal in the slab changed the resistance by at most 0.5%. Relaxing a region about 10 Å thicker around each of those boundaries changed its resistance by at most 2%. As a second code, SIESTA with TBtrans repeated 200 of our smaller ordered boundaries in PBEsol, on the same structures and by the same formula. Of those, 95 had a guest, and 183 were drawn at random. It gave no result on 2 more. Our DFT code's whole resistance differed from SIESTA's by a median 1.3%, and by at most 20%.", "lab_check": "This method missed its lab check. As a share of what measured polycrystals show for each boundary crossed, which is itself uncertain by up to twofold, the median resistance of clean coincidence boundaries was about 90% in Al, 20% in Cu and 20% in Ni. Against less certain measurements it was about 50% in Au and 80% in Mo. Aluminium's coherent twin resisted 9 times as much as in its one measurement, in each of two programs. Earlier studies by this method missed too, as real boundaries in bulk metals resisted more than the calculated ones.", "doubts": ["Some of these results are doubtful; see the notes after them."], "results": {"r²SCAN": {"specific_resistance_fOhm_m2": 1.08, "conductance_per_fOhm_m2": 0.6006, "perfect_crystal's_ballistic_conductance_per_fOhm_m2": 1.72, "percent_of_channels_reflected": 65.1, "percent_that_must_reflect_for_want_of_a_channel_at_the_same_wavevector_of_this_cell": 3.0, "program's_estimate_of_the_k_sum's_error_in_the_conductance_percent": 0.5}, "PBEsol": {"specific_resistance_fOhm_m2": 0.993, "conductance_per_fOhm_m2": 0.6412, "perfect_crystal's_ballistic_conductance_per_fOhm_m2": 1.76, "percent_of_channels_reflected": 63.6, "percent_that_must_reflect_for_want_of_a_channel_at_the_same_wavevector_of_this_cell": 2.0, "program's_estimate_of_the_k_sum's_error_in_the_conductance_percent": 0.5}, "LAK": {"specific_resistance_fOhm_m2": 1.22, "conductance_per_fOhm_m2": 0.5461, "perfect_crystal's_ballistic_conductance_per_fOhm_m2": 1.64, "percent_of_channels_reflected": 66.6, "percent_that_must_reflect_for_want_of_a_channel_at_the_same_wavevector_of_this_cell": 3.0, "program's_estimate_of_the_k_sum's_error_in_the_conductance_percent": 0.4}, "PBEsol+SOC": {"specific_resistance_fOhm_m2": 1.01, "conductance_per_fOhm_m2": 0.635, "perfect_crystal's_ballistic_conductance_per_fOhm_m2": 1.76, "percent_of_channels_reflected": 63.8, "percent_that_must_reflect_for_want_of_a_channel_at_the_same_wavevector_of_this_cell": 2.0, "program's_estimate_of_the_k_sum's_error_in_the_conductance_percent": 0.5}}, "range_across_methods_as_percent_of_their_mean": 21.1, "resistivity_that_one_such_boundary_across_a_line_every_10_nm_would_add_uOhm_cm": {"r²SCAN": 10.8, "PBEsol": 9.93, "LAK": 12.2, "PBEsol+SOC": 10.1}, "copper_calculated_likewise": {"boundary": "Σ5 (210)[001] symmetric tilt boundary", "specific_resistance_fOhm_m2": {"r²SCAN": 0.142, "PBEsol": 0.14, "LAK": 0.146}, "this_boundary's_over_that": {"r²SCAN": 7.6, "PBEsol": 7.1, "LAK": 8.4}}, "the_boundary": {"about": "In r²SCAN, for the clean boundary in the periodic bicrystal. A bond joins atoms within 3.99 Å. An atom is disturbed if its neighbours lie, as a root mean square, over a tenth of the shortest bond from their places in either grain. The grains are distorted even in their middles, so the bicrystal's two boundaries interact. ", "lattice_constants_A": [3.305, 3.305, 3.305], "energy_J_m2": 1.319, "excess_volume_A3_per_A2": 0.15, "repeat's_area_A2": 116.6, "the_boundary's_plane_is": "no mirror or glide plane", "disturbed_atoms_per_nm2": 36.0, "net_bonds_missing_per_nm2": 6.0, "shortest_distances_A": {"bicrystal": {"Ta–Ta": 2.57}, "bulk": {"Ta–Ta": 2.86}}}, "its_electrons": {"method": "r²SCAN", "percent_reflected_at_0.15_eV_below_the_Fermi_level_at_it_and_0.15_eV_above": [66, 65, 64], "least_and_most_Bader_charge_e": {"between_the_crystals": {"Ta": [-0.33, 0.36]}, "in_the_lower_crystal": {"Ta": 0.0}}}, "structure": {"repeat_in_the_plane_A": [[9.3474, 0.0, 0.0], [-2.3369, 12.4754, 0.0]], "lower_crystal": {"fills_the_heights_below_A": 0.156, "vectors_A": [[-4.6737, 0.0, 0.0], [-2.3369, -12.4754, 0.0], [0.0, 5.4717, 0.3095]], "atoms_A": [["Ta", 4.674, 12.475, 6.192]]}, "atoms_between_A": [["Ta", 4.674, 8.32, 0.304], ["Ta", 0.001, 8.321, 0.303], ["Ta", 7.011, 1.309, 0.609], ["Ta", 2.337, 1.314, 0.613], ["Ta", 7.014, 6.783, 0.932], ["Ta", 2.337, 6.785, 0.933], ["Ta", 7.013, 12.249, 1.23], ["Ta", 2.335, 12.251, 1.229], ["Ta", 0.007, 5.257, 1.556], ["Ta", 4.672, 5.253, 1.549], ["Ta", 0.001, 10.714, 1.87], ["Ta", 4.673, 10.717, 1.872], ["Ta", 2.338, 3.721, 2.179], ["Ta", 7.015, 3.717, 2.158], ["Ta", 2.336, 9.185, 2.496], ["Ta", 7.015, 9.185, 2.49], ["Ta", 4.675, 2.181, 2.794], ["Ta", 0.002, 2.18, 2.795], ["Ta", 4.676, 7.66, 3.093], ["Ta", 0.007, 7.662, 3.114], ["Ta", 7.013, 0.643, 3.402], ["Ta", 2.335, 0.647, 3.403], ["Ta", 7.016, 6.126, 3.721], ["Ta", 2.344, 6.134, 3.739], ["Ta", 7.017, 11.59, 4.027], ["Ta", 2.33, 11.596, 4.021], ["Ta", 0.017, 4.601, 4.327], ["Ta", 4.67, 4.591, 4.316], ["Ta", 0.009, 10.057, 4.672], ["Ta", 4.671, 10.06, 4.662], ["Ta", 2.341, 3.071, 4.946], ["Ta", 7.018, 3.059, 4.902], ["Ta", 2.335, 8.525, 5.287], ["Ta", 7.023, 8.525, 5.267], ["Ta", 4.672, 1.521, 5.572], ["Ta", 0.008, 1.523, 5.57], ["Ta", 4.67, 6.997, 5.86], ["Ta", 0.025, 7.009, 5.908], ["Ta", 7.013, -0.01, 6.182], ["Ta", 2.335, -0.02, 6.192], ["Ta", 7.023, 5.477, 6.475], ["Ta", 2.347, 5.464, 6.589], ["Ta", 2.332, 10.929, 6.803], ["Ta", 7.011, 10.914, 6.813], ["Ta", 4.693, 3.941, 7.071], ["Ta", 0.001, 3.946, 7.077], ["Ta", 4.664, 9.403, 7.445], ["Ta", 0.01, 9.391, 7.538], ["Ta", 7.021, 2.413, 7.688], ["Ta", 2.343, 2.423, 7.686], ["Ta", 7.01, 7.89, 8.027], ["Ta", 2.352, 7.895, 8.084], ["Ta", 0.028, 0.825, 8.352], ["Ta", 4.655, 0.823, 8.358], ["Ta", 4.653, 6.346, 8.646], ["Ta", 0.055, 6.358, 8.676], ["Ta", 4.669, 11.847, 8.935], ["Ta", -0.006, 11.782, 8.979], ["Ta", 7.044, 4.847, 9.236], ["Ta", 7.001, 10.324, 9.608], ["Ta", 2.315, 10.292, 9.617], ["Ta", 4.778, 3.235, 9.707], ["Ta", -0.074, 3.227, 9.719], ["Ta", 2.361, 4.644, 9.755], ["Ta", 4.669, 8.765, 10.24], ["Ta", 2.348, 1.658, 10.395], ["Ta", 7.02, 1.823, 10.492], ["Ta", -0.042, 8.71, 10.615], ["Ta", 6.97, 7.23, 10.65], ["Ta", 2.424, 7.274, 10.83], ["Ta", -0.058, 5.647, 11.372], ["Ta", 4.862, 5.662, 11.381], ["Ta", 4.721, 0.351, 11.401], ["Ta", -0.058, 0.361, 11.413], ["Ta", 4.647, 11.241, 11.537], ["Ta", -0.056, 11.275, 11.7], ["Ta", 3.986, 3.032, 12.256], ["Ta", 0.804, 3.043, 12.263], ["Ta", 6.801, 9.623, 12.353], ["Ta", 2.323, 9.752, 12.374], ["Ta", 7.08, 3.908, 12.547], ["Ta", 2.471, 5.246, 12.801], ["Ta", 7.437, 6.958, 13.243], ["Ta", 6.998, 1.066, 13.26], ["Ta", 1.029, 7.424, 13.331], ["Ta", 4.22, 7.693, 13.363], ["Ta", 2.339, 0.944, 13.355], ["Ta", -0.224, 9.709, 13.912], ["Ta", 4.587, 10.584, 14.033], ["Ta", -0.044, 4.928, 14.266], ["Ta", 4.855, 4.975, 14.263], ["Ta", -0.112, 2.024, 14.575], ["Ta", -2.183, 11.704, 14.603], ["Ta", 4.797, 2.064, 14.598], ["Ta", 2.092, 11.763, 14.64], ["Ta", 6.817, 8.888, 15.265], ["Ta", 2.35, 3.294, 15.258], ["Ta", 2.312, 8.999, 15.282], ["Ta", 2.425, 6.119, 15.486], ["Ta", 6.969, 5.97, 15.656], ["Ta", 7.034, 3.218, 15.769], ["Ta", 7.0, 0.402, 16.039], ["Ta", 2.307, 0.416, 16.131], ["Ta", -0.047, 7.3, 16.312], ["Ta", 4.627, 10.06, 16.575], ["Ta", -0.059, 10.102, 16.578], ["Ta", 4.662, 7.223, 16.693], ["Ta", 0.045, 4.339, 16.994], ["Ta", 4.639, 4.338, 17.018], ["Ta", 4.664, 1.505, 17.295], ["Ta", -0.014, 1.507, 17.294], ["Ta", 6.966, 11.17, 17.637], ["Ta", 2.317, 11.175, 17.643], ["Ta", 2.286, 8.264, 17.969], ["Ta", 7.003, 8.287, 17.996], ["Ta", 2.333, 5.466, 18.229], ["Ta", 6.998, 5.42, 18.288], ["Ta", 2.327, 2.652, 18.45], ["Ta", 7.003, 2.593, 18.545], ["Ta", 4.659, 12.245, 18.912], ["Ta", -0.021, 12.25, 18.874], ["Ta", -0.028, 9.396, 19.221], ["Ta", 4.646, 9.378, 19.244], ["Ta", -0.009, 6.557, 19.416], ["Ta", 4.643, 6.538, 19.483], ["Ta", -0.002, 3.717, 19.777], ["Ta", 4.654, 3.688, 19.808], ["Ta", -0.01, 0.872, 20.1], ["Ta", 4.649, 0.86, 20.102], ["Ta", 6.99, 10.498, 20.435], ["Ta", 2.312, 10.496, 20.435], ["Ta", 6.99, 7.632, 20.737], ["Ta", 2.308, 7.64, 20.744], ["Ta", 7.0, 4.789, 21.034], ["Ta", 2.314, 4.798, 21.013], ["Ta", 6.992, 1.946, 21.32], ["Ta", 2.318, 1.967, 21.314], ["Ta", 4.653, 11.581, 21.686], ["Ta", -0.023, 11.6, 21.676], ["Ta", 4.649, 8.735, 21.986], ["Ta", -0.027, 8.74, 21.963], ["Ta", 4.648, 5.888, 22.263], ["Ta", -0.015, 5.897, 22.248], ["Ta", 4.65, 3.046, 22.572], ["Ta", -0.016, 3.055, 22.56], ["Ta", 4.65, 0.215, 22.895], ["Ta", -0.018, 0.221, 22.89], ["Ta", 2.308, 9.843, 23.197], ["Ta", 6.993, 9.847, 23.202], ["Ta", 2.311, 6.994, 23.512], ["Ta", 6.992, 6.991, 23.508], ["Ta", 2.315, 4.154, 23.806], ["Ta", 6.992, 4.149, 23.81], ["Ta", 2.316, 1.31, 24.126], ["Ta", 6.992, 1.305, 24.129], ["Ta", -0.02, 10.934, 24.46], ["Ta", 4.653, 10.929, 24.457], ["Ta", -0.021, 8.08, 24.749], ["Ta", 4.654, 8.075, 24.755], ["Ta", -0.018, 5.239, 25.058], ["Ta", 4.655, 5.236, 25.062]], "upper_crystal": {"fills_the_heights_above_A": 25.219, "vectors_A": [[4.6737, 0.0, 0.0], [-2.3369, 12.4754, 0.0], [0.0, -2.8453, 0.3095]], "atoms_A": [["Ta", 9.329, 9.408, 19.183]]}}, "notes_on_the_results": {"doubts": ["The bicrystal in which it was searched was distorted even in its grains' middles, so thicker grains may have another form.", "In the transmission's longer slab r²SCAN leaves a force of 0.12 eV/Å on a relaxed atom."]}, "run_times": ["r²SCAN relaxation between two leads, in our DFT code (253 atoms): 50 s on one H100.", "r²SCAN transmission in our DFT code (353 atoms): 773 s on one H100.", "PBEsol transmission in our DFT code (353 atoms): 735 s on one H100.", "LAK transmission in our DFT code (353 atoms): 2,450 s on one H100.", "PBEsol+SOC transmission in our DFT code (353 atoms): 6,078 s on one H100."]}